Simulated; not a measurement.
{"formula": "C12H12N6O4", "space_group": "P-1", "property": "orbital make-up of the electronic states", "method": {"name": "r²SCAN+rVV10, with Löwdin's projections of the states", "program": "our DFT code", "known_error": "In our tests on 61 crystals, our DFT code and VASP agreed within 0.05 eV on a centre and 1 point on a share nine times in ten, but another choice of orbitals often changes a share by 10 to 60% of itself, and typically moves a centre by 0.1 eV, or by 0.3 for an early metal's d and 0.7 for a metal's p."}, "notes": ["Our DFT code projects the states on free atoms' orbitals, made orthogonal by Löwdin's method, and our own script averages over energy, so counts and shares are approximate.", "A shell's centre is the mean energy of the middle 80% of its filled states, over all its element's atoms, and its marks are the means around their 10% and 90% points. Its count includes its share of the bonds, so a formally empty shell has one too.", "What a shell has below the lowest energy that is counted, as in the 2s bands of N, O and F, is left out, so its count can be short.", "Energies are from the valence-band top, and states are counted down to −12 eV. A shell may have gaps between its marks, so its centre is a mean and needn't be a level. Weight in a distant band can pull a mark far out, and the centre too.", "The shares of the highest filled and the lowest empty state are means over any states that are degenerate with them. Those within 0.3 eV can differ, since a flatter band nearby can outweigh that state.", "The rest of the states lies in shells that aren't named, such as most elements' outer s, or in no orbital, as between the atoms.", "The remaining notes are on the crystal's structure and ground state.", "In a crystal of molecules, the gap in r²SCAN+rVV10 was typically 35 to 45% narrower than by G₀W₀ in our tests."], "caution": "The crystal's structure or ground state is in some doubt; see the notes after the results.", "structure": {"cell": {"a": 4.965, "b": 5.474, "c": 12.131, "alpha": 86.59, "beta": 85.3, "gamma": 84.06}, "sites": [["C", "2i", 0.0387, 0.1645, 0.0795], ["C", "2i", 0.1577, 0.7747, 0.9948], ["C", "2i", 0.1966, 0.9382, 0.0748], ["C", "2i", 0.3301, 0.8047, 0.6383], ["C", "2i", 0.3644, 0.0303, 0.6984], ["C", "2i", 0.4054, 0.8611, 0.154], ["H", "2i", 0.0703, 0.2927, 0.1408], ["H", "2i", 0.1663, 0.8508, 0.5836], ["H", "2i", 0.1752, 0.0937, 0.7445], ["H", "2i", 0.2825, 0.6009, 0.9906], ["H", "2i", 0.2812, 0.6522, 0.6962], ["H", "2i", 0.4246, 0.1778, 0.6403], ["O", "2i", 0.428, 0.0336, 0.2259], ["O", "2i", 0.4587, 0.3366, 0.845], ["N", "2i", 0.121, 0.6083, 0.3837], ["N", "2i", 0.2749, 0.4452, 0.402], ["N", "2i", 0.4225, 0.2677, 0.4338]], "relaxed_in": "r²SCAN+rVV10", "starting_structure": "a measured one from the Crystallography Open Database"}, "values": {"filled_shells": {"C 2p": {"electrons_per_atom": 2.7, "centre_eV": -4.73, "lower_mark_eV": -9.0, "upper_mark_eV": -0.9}, "H 1s": {"electrons_per_atom": 0.7, "centre_eV": -5.0, "lower_mark_eV": -9.3, "upper_mark_eV": -1.8}, "O 2p": {"electrons_per_atom": 4.5, "centre_eV": -3.41, "lower_mark_eV": -7.9, "upper_mark_eV": -0.5}, "N 2p": {"electrons_per_atom": 3.1, "centre_eV": -4.51, "lower_mark_eV": -7.9, "upper_mark_eV": -0.2}}, "shares_within_0.3_eV_of_the_valence_band_top_percent": {"N 2p": 66, "C 2p": 26, "O 2p": 4, "H 1s": 2, "the rest": 2}, "shares_within_0.3_eV_of_the_conduction_band_bottom_percent": {"C 2p": 73, "O 2p": 21, "N 2p": 1, "H 1s": 1, "the rest": 4}, "shares_of_the_highest_filled_state_percent": {"N 2p": 77, "C 2p": 16, "H 1s": 3, "O 2p": 2, "the rest": 2}, "shares_of_the_lowest_empty_state_percent": {"C 2p": 73, "O 2p": 21, "N 2p": 2, "H 1s": 1, "the rest": 4}}, "ground_state": {"method": "r²SCAN+rVV10", "program": "our DFT code", "energy_above_hull_meV_per_atom": 345, "magnetic_order": "none"}, "notes_on_the_results": {"notes": ["The remaining notes are on the crystal's structure and ground state.", "Its volume ends 9% smaller and its cell's a ends 6% shorter than in the measured structure from which it began. The calculation leaves out thermal and zero-point expansion."]}, "run_times": {"this_property": ["Our DFT code, r²SCAN+rVV10 single point with density of states (34 atoms, 75 k-points, 550-point k-mesh for the density of states): 45 s on 16 vCPUs (AMD EPYC)."]}}